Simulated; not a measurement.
{"formula": "ZnGa2S4", "space_group": "I-4", "property": "the gap and the moments in a hybrid functional", "method": {"name": "a hybrid functional, starting from the crystal as relaxed in r²SCAN", "program": "dft", "settings": {"hybrid": "r2SCANh"}, "run_in": "r²SCANh", "as_run": ["The DFT code calculated the crystal as relaxed in r²SCAN, with no atom moved, in r²SCANh, which has 10% exact exchange at every range, with the rest of exchange and correlation from r²SCAN."], "in_general": "Bands and any moments are made self-consistent in the hybrid from the ground state's magnetic order, with atoms held and without spin–orbit coupling. The less a crystal screens, the more exact exchange it needs. In our tests against 125 nonmagnetic solids' measured gaps, HSE06 was mostly nearer where PBE0 gave under 5 eV, which averaged 0.5 too wide. PBE0 was nearer above. Beyond 6.5 eV both fell short. The DFT code gives the levels and the moments, and our own scripts find the band edges among them."}, "notes": ["The DFT code calculated the crystal as relaxed in r²SCAN, with no atom moved, in r²SCANh, which has 10% exact exchange at every range, with the rest of exchange and correlation from r²SCAN."], "values": {"band_gap_by_r²SCANh_in_eV": 3.57}, "structure": {"cell": {"a": 5.311, "c": 10.399}, "sites": [["Zn", "2a", 0, 0, 0], ["Ga", "2b", 0, 0, 0.5], ["Ga", "2c", 0, 0.5, 0.25], ["S", "8g", 0.241, 0.2503, 0.6301]], "relaxed_in": "r²SCAN", "starting_structure": "a calculated one from the Materials Project"}, "notes_on_the_results": {"notes": ["Band gap (r²SCANh): 3.57 eV, direct, at Γ. r²SCAN's own gap is 2.93 eV, and direct."]}, "run_times": {"this_calculation": ["r²SCANh single point with band energies (7 atoms, 75 k-points, bands at 5 k-points): 27 s on 16 vCPUs (AMD EPYC)."]}}